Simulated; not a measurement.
{"formula": "LiVO2", "space_group": "R-3m", "property": "relaxed structure and ground state", "method": {"name": "BLYP", "program": "dft", "in_general": "The crystal is relaxed with density functional theory in a plane-wave PAW code, using BLYP, a GGA functional, with spin. DFT starts from a learned potential's guess (PET-MAD or PET-OMat) where that lies near the starting structure, and from the starting structure too where the guess goes far. A few collinear magnetic orders are tried wherever a moment survives, and the relaxation keeps the starting symmetry unless such an order lowers it. All this is at 0 K, for perfectly ordered crystals, without zero-point energy, spin–orbit coupling, a Hubbard U or long-range dispersion forces.", "caveats": ["The ground state's runs didn't search the filling of the open d or f shell, so a state of lower energy, perhaps with a gap, may have been missed."]}, "caution": "Some of these results are doubtful; see the notes after them.", "values": {"volume_Å3_per_atom": 9.15, "density_g_per_cm3": 4.08, "formation_energy_eV_per_atom": -2.379, "band_gap_eV": 0.0, "magnetic_order": "antiferromagnetic", "net_spin_moment_μB_per_formula_unit": 0.0, "largest_atomic_spin_moment_μB": 1.29}, "structure": {"cell": {"a": 2.911, "c": 14.966}, "sites": [["Li", "3a", 0, 0, 0], ["V", "3b", 0, 0, 0.5], ["O", "6c", 0, 0, 0.2444]], "relaxed_in": "BLYP", "starting_structure": "a calculated one from the Materials Project", "before_relaxation": {"space_group": "R-3m", "cell": {"a": 2.888, "c": 14.577}, "sites": [["Li", "3a", 0, 0, 0], ["V", "3b", 0, 0, 0.5], ["O", "6c", 0, 0, 0.2451]]}}, "notes_on_the_results": {"notes": ["Relaxed LiVO₂: space group R-3m, 4 atoms in the primitive cell, 9.15 Å³ per atom, 4.08 g/cm³", "Neighbours: Li has 6 O at 2.14 Å [LiO₆ octahedron, angles 86 to 94°]. V has 6 O at 2.04 Å [VO₆ octahedron]. O has 3 V at 2.04 Å and 3 Li at 2.14 Å. The shortest Li–Li distance is 2.91 Å, V–V 2.91 Å and Li–V 3.01 Å.", "Formation energy: −2.379 eV per atom, from bcc Li (space group Im-3m), bcc V (space group Im-3m) and O₂ molecules.", "Magnetism: undecided, since the states that were compared may fill their orbitals differently. The results here are for the one that ends lowest, which is antiferromagnetic, with no net moment. Spins are opposed in 2/3 of the V–V pairs at 2.91 Å. The spins form (110) layers 1.5 Å apart, two up and two down. The moments within atomic spheres, whose radii are about 0.4 of each atom's shortest bond and so grow with it, are V ±1.29 μB.", "This is the lowest state found from 15 collinear starts. On the structure relaxed from parallel spins, rougher runs with fewer k-points give the states these energies in meV per V, by the share of V–V pairs that are opposed: 2/3 at 2.95 Å, 2/3 at 5.10 Å and 2/3 at 5.24 Å, −72; 2/3 at 2.95 Å, 1/3 at 5.10 Å and 2/3 at 5.24 Å, −72; this order (2/3 at 2.95 Å, 1/3 at 5.10 Å and 1/3 at 5.24 Å), −72; 2/3 at 2.95 Å, 1/3 at 5.10 Å and half at 5.24 Å, −71; parallel, 0. With each relaxed and with the full k-points, this state lies 104 meV per V below parallel spins. The order that is lowest in the list ends 13.6 meV per V above this one. The list leaves out further states, from −70 up.", "This order drops a symmetry axis through the V ions, whose partly filled d level can then take a filling of its orbitals that parallel spins may have missed. So its difference from parallel spins may not be a coupling of the spins and isn't counted as one, and the order is in doubt.", "This order strains the crystal by up to 1.2% and shifts atoms by up to 0.06 Å, which is averaged out in the structure above. Before that averaging, V has 6 O (2 at 2.01, 2 at 2.04 and 2 at 2.09 Å).", "Band gap (BLYP): none, as the valence and conduction bands overlap, by at least 0.05 eV. The density of states at the Fermi level, averaged over about 0.1 eV, is 0.23 per eV per atom."], "on_the_method": {"caveats": ["This order drops a symmetry axis through the V ions, whose partly filled d level can then take a filling of its orbitals that parallel spins may have missed. So its difference from parallel spins may not be a coupling of the spins and isn't counted as one, and the order is in doubt."]}}, "run_times": {"this_calculation": ["BLYP single point, 20 runs: from 3 s (4 atoms, 500 k-points, light settings) to 7 s (4 atoms, 338 k-points, spin-polarised, light settings) on 4 vCPUs (AMD EPYC), summing to 96 s.", "BLYP single point, 6 runs (spin-polarised): from 5 s (16 atoms, 256 k-points, light settings) to 26 s (16 atoms, 1,728 k-points) on 16 vCPUs, summing to 72 s.", "BLYP relaxation (4 atoms, 1,323 k-points, spin-polarised, 7 steps): 7 s on 4 vCPUs (AMD EPYC).", "BLYP relaxation, 4 runs (spin-polarised): from 11 s (4 atoms, 6,250 k-points, 6 steps) to 21 s (16 atoms, 280 k-points, 8 steps) on 16 vCPUs, summing to 56 s.", "BLYP single point with band energies, 3 runs (16 atoms, 1,728 k-points, spin-polarised): from 31 s (bands at 11 k-points) to 35 s (bands at 32 k-points) on 16 vCPUs, summing to 98 s.", "Together these used 67 vCPU-minutes."]}}